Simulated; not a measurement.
{"formula": "SrCa2SbN", "space_group": "P4/mmm", "property": "Seebeck coefficient against doping and temperature", "of": {"carriers": "electrons"}, "method": {"name": "Boltzmann equation at a constant relaxation time, on HSE06's bands with spin–orbit coupling", "program": "The DFT code and BoltzTraP2 26.3.1", "known_error": "In our tests on 16 doped crystals with gaps under 1 eV in r²SCAN, it missed 66 measured coefficients by 20 μV/K in the median, and nine in ten by under 70. Our tests had bands that were fitted to HSE06's levels at fewer k-points."}, "notes": ["Each mass is that of one parabolic band with as many electrons and the same conductivity or Seebeck coefficient. Those are of the electrons alone, and count the undoped crystal's own among them.", "The values without an axis are for grains of all orientations side by side.", "While one sign of carrier conducts, the coefficient depends on how the relaxation time changes with energy, and not on its length. The second set of values has scattering in proportion to the density of states, which in doped crystals missed measurements by more, nearly always falling short, and sometimes had the wrong sign.", "The highest power factor is sought among the dopings of 10¹⁷ to 10²¹ per cm³ that give the coefficient the carriers' own sign, and leave the Fermi level within 0.5 eV of the gap.", "Doping only moves the Fermi level in the static crystal's bands, which is crude at 10²¹ per cm³. Phonon drag and polarons are left out, and whether the crystal can be so doped or so heated isn't calculated."], "caution": "Some of these results are doubtful; see the notes after them.", "structure": {"cell": {"a": 4.885, "c": 5.142}, "sites": [["Sr", "1a", 0, 0, 0], ["Ca", "2e", 0, 0.5, 0.5], ["Sb", "1c", 0.5, 0.5, 0], ["N", "1b", 0, 0, 0.5]], "relaxed_in": "r²SCAN", "starting_structure": "a calculated one from the Alexandria database"}, "values": {"net_doping_per_cm3": [1e+18, 1e+19, 1e+20, 1e+21], "seebeck_coefficient_microvolt_per_K": {"300 K": [-400, -210, -69, null], "600 K": [-494, -299, -127, null], "900 K": [-518, -355, -173, null]}, "seebeck_coefficient_with_scattering_by_density_of_states_microvolt_per_K": {"300 K": [-343, -161, -37, null], "600 K": [-436, -242, -79, null], "900 K": [-451, -294, -117, null]}, "seebeck_coefficient_by_axis_microvolt_per_K": {"a": {"300 K": [-393, -206, -69, null], "600 K": [-492, -297, -129, null], "900 K": [-514, -356, -175, null]}, "c": {"300 K": [-409, -216, -68, null], "600 K": [-496, -300, -126, null], "900 K": [-523, -354, -171, null]}}, "conductivity_over_relaxation_time_1e18_per_ohm_m_s": {"300 K": [0.11, 1.1, 9.2, null], "600 K": [0.098, 0.96, 8.7, null], "900 K": [0.093, 0.88, 8.1, null]}, "conductivity_over_relaxation_time_by_axis_1e18_per_ohm_m_s": {"a": {"300 K": [0.096, 0.93, 7.8, null], "600 K": [0.084, 0.82, 7.4, null], "900 K": [0.08, 0.75, 7.0, null]}, "c": {"300 K": [0.13, 1.3, 12, null], "600 K": [0.13, 1.2, 11, null], "900 K": [0.12, 1.1, 10, null]}}, "undoped_seebeck_coefficient_microvolt_per_K": {"600 K": -55, "900 K": -60}, "undoped_seebeck_coefficient_with_scattering_by_density_of_states_microvolt_per_K": {"600 K": 75, "900 K": 18}, "undoped_seebeck_coefficient_by_axis_microvolt_per_K": {"a": {"600 K": 6, "900 K": -14}, "c": {"600 K": -150, "900 K": -130}}, "undoped_conductivity_over_relaxation_time_1e18_per_ohm_m_s": {"600 K": 0.00093, "900 K": 0.028}, "undoped_conductivity_over_relaxation_time_by_axis_1e18_per_ohm_m_s": {"a": {"600 K": 0.00086, "900 K": 0.025}, "c": {"600 K": 0.0011, "900 K": 0.033}}, "undoped_carriers_of_each_sign_per_cm3": {"600 K": 5000000000000000.0, "900 K": 1.7e+17}, "fermi_level_above_the_conduction_band_bottom_eV": {"300 K": [-0.05, 0.02, 0.15, null], "600 K": [-0.16, -0.04, 0.13, null], "900 K": [-0.3, -0.12, 0.1, null]}, "conductivity_mass_in_electron_masses": {"300 K": [0.26, 0.26, 0.31, null], "600 K": [0.29, 0.29, 0.32, null], "900 K": [0.32, 0.32, 0.35, null]}, "seebeck_mass_in_electron_masses": {"300 K": [0.48, 0.49, 0.51, null], "600 K": [0.5, 0.5, 0.52, null], "900 K": [0.52, 0.53, 0.54, null]}, "highest_power_factor_over_relaxation_time_1e10_W_per_m_K2_s": {"300 K": 5.4, "600 K": 14, "900 K": 25}, "doping_at_that_power_factor_per_cm3": {"300 K": 3e+19, "600 K": 8e+19, "900 K": 2e+20}, "seebeck_coefficient_at_that_power_factor_microvolt_per_K": {"300 K": -139, "600 K": -139, "900 K": -136}, "gap_of_these_bands_eV": 0.86}, "ground_state": {"method": "r²SCAN", "program": "dft", "energy_above_hull_meV_per_atom": 21, "magnetic_order": "none"}, "notes_on_the_results": {"notes": ["HSE06's levels were calculated at every k-point. A rough fit to them, from r²SCAN's bands, served only to choose the first of those k-points.", "The bands have a gap of 0.86 eV, against a gap of 0.52 eV in r²SCAN with spin–orbit coupling.", "Within 0.3 eV of their bottom, the conduction bands have minima at Γ (one valley, shared by 2 bands).", "The sums count the calculated bands' states within 1.2 eV of the band edges, with BoltzTraP2's limit on the Fermi function's argument (fd._FD_XMAX) set to 60. For the second set, our script finds the mean squared velocity at each energy in bins of 0.005 meV, on up to eight randomly shifted k-meshes.", "BoltzTraP2 interpolated the bands from 140 k-points that symmetry leaves distinct, and misses further points near the edges by about 2 meV. As a check, the sums were repeated with those further points in the interpolation, with other random shifts. That changes the given tables of Seebeck coefficients and conductivities by 8% or less, with a coefficient's size taken as at least 86 μV/K and at most 500.", "The undoped crystal's own electrons and holes change the coefficient by 10 μV/K or more up to 10¹⁸ per cm³ at 900 K, and the second set's often at heavier doping and lower temperature too. Those values hang on the gap, and on giving electrons and holes the same relaxation time.", "The undoped values hang on the gap, and the coefficient above all on the assumption that electrons and holes have the same relaxation time. At 600 and 900 K the two sets disagree even in its sign, so the bands alone don't settle it. At 600 K they hold only for a perfect crystal, since a real one's defects can outnumber so few carriers. At 300 K so few carriers cross the gap that they aren't given.", "A null Seebeck coefficient at one doping is where the Fermi level would lie over 0.5 eV beyond the gap, which wasn't calculated.", "The remaining notes are on the crystal's structure and ground state.", "Without spin–orbit coupling, a narrow gap in r²SCAN of a compound of Sb, Te, Hg or Tl can be too wide as well as too narrow."]}, "run_times": {"this_property": ["r²SCAN+SOC single point with band energies, 2 runs (5 atoms, 150 k-points): 11 s (bands at 43 k-points) and 17 s (bands at 45 k-points) on 16 vCPUs (Intel Xeon).", "r²SCAN+SOC single point with band energies, 4 runs (5 atoms, 150 k-points): from 9 s (bands at 7 k-points) to 19 s (bands at 32 k-points) on 4 vCPUs (Intel Xeon), summing to 58 s.", "Gaussian-process model of a hybrid's correction to the bands, 4 runs: 1 to 2 s each on 4 vCPUs (Intel Xeon), summing to 5 s.", "HSE06+SOC single point with band energies, 3 runs (5 atoms, 54 k-points, light settings): from 26 s (bands at 20 k-points) to 50 s (bands at 28 k-points) on 16 vCPUs, summing to 2.0 min.", "HSE06+SOC single point with band energies (5 atoms, 54 k-points, bands at 160 k-points, light settings): 4.7 min on 16 vCPUs (Intel Xeon).", "BoltzTraP2, band interpolation and Boltzmann transport, 2 runs (5 atoms, 5 bands): 15 s (140 irreducible k-points) and 18 s (160 irreducible k-points) on 4 vCPUs (AMD EPYC).", "BoltzTraP2, band interpolation and search for valleys (5 atoms, 5 bands, 140 irreducible k-points): 11 s on 4 vCPUs (AMD EPYC).", "Together these used 2.0 vCPU-hours."]}}